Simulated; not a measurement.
{"material": "amorphous Si₅₄Hf₂₅Nb₁₃Ga₈ oxide", "family": "optical oxide films and glasses", "design": {"base": "Si", "second": "Nb", "second_percent": 13, "third": "Ga", "third_percent": 8, "fourth": "Hf", "fourth_percent": 25}, "nominal_atomic_percent": {"Ga": 2.64, "Hf": 8.26, "Nb": 4.3, "O": 66.94, "Si": 17.85}, "method": "The learned potential PET-MAD-S 1.6 cooled 6 melts of about 99 atoms (starting temperature 3800 to 4400 K) at 84 to 98 K/ps, with its pressure corrected to DFT's, to 45% of their starting temperature, and then to 300 K in a few ps. r²SCAN+rVV10 then relaxed each glass's atoms and volume at 0 K. Springs kept the hot anions from pairing. So fast a quench leaves more disorder than a real glass has, and the composition may really crystallise or unmix. VASP then calculated the cells in r²SCAN+rVV10 at one k-point, without spin. A cell counts as relaxed if no force is over 0.15 eV/Å. A learned potential proposes how the ions follow a strain or a field, and directions in which it slides are pinned. That can leave one cell's modulus a fifth too high. The moduli are Voigt's averages, an upper bound. Neighbours are counted within 1.32 times the cation's usual distance to its three nearest anions, and their means are over the cations. The mean bond length averages each kind of bond's median. The formation energy is from the elements' crystals and molecules, whose runs had their own cutoff and k-meshes, with no correction. The electrons' responses are plain r²SCAN's. The spectrum is of independent electrons on a finer mesh, with the empty bands raised by HSE06's shift. Tauc's line is fitted where α is 30,000 to 200,000 per cm, and no gap is given where it ends well below the cells' lowest transitions. The index is at 633 nm, from ε∞ in a finite field, with that spectrum's dispersion.", "check_against_measurements": {"summary": "Against measurements on dense films and bulk glasses of oxides and oxynitrides, this method's mean error, and its root-mean-square error in a change, were: density 1% low and 5% (45 cases); Young's modulus 18% low and 21% (29 cases); index 1% high and 3% (34 cases); dielectric constant κ 3% low and 37% (76 cases); Tauc gap 13% low and 23% (31 cases, and 1 with no value). Over amorphous materials of all sorts, they were 1% high and 2% for 50 bond lengths, and 1% high and 13% for 53 coordination numbers. No formation energy or thermal conductivity was compared.", "properties": {"density": {"bar": "met", "least_change_taken_as_resolved": "12%"}, "Young's modulus": {"bar": "missed, with an error in a change of 21% (23% among films), against a bar of 11% and 64% for predicting no change", "least_change_taken_as_resolved": "26%"}, "refractive index": {"bar": "missed, with an error in a change of 4.1% among films, against a bar of 3.5% and 19% for predicting no change", "least_change_taken_as_resolved": "7%"}, "dielectric constant κ": {"bar": "missed, with an error in a change of 37% (45% among films), against a bar of 15% and 90% for predicting no change", "least_change_taken_as_resolved": "57%"}, "Tauc gap": {"bar": "missed, with an error in a change of 23%, against a bar of 9% and 39% for predicting no change", "least_change_taken_as_resolved": "26%"}, "mean bond length": {"bar": "missed, with an error in a change of 2.7% among films, against a bar of 2% and 22% for predicting no change", "least_change_taken_as_resolved": "4%"}, "mean coordination number": {"bar": "missed, with an error in a change of 13% (15% among films), against a bar of 10% and 69% for predicting no change", "least_change_taken_as_resolved": "17%"}}}, "density_g_per_cm3": {"mean": 4.278, "standard_error": 0.096, "cells": 6}, "youngs_modulus_gpa": {"mean": 76.781, "standard_error": 5.645, "cells": 6}, "refractive_index": {"mean": 1.744, "standard_error": 0.012, "cells": 4}, "static_dielectric_constant": {"mean": 8.378, "standard_error": 0.375, "cells": 4}, "tauc_gap_ev": {"mean": 4.615, "standard_error": 0.126, "cells": 4}, "mean_coordination": {"mean": 4.624, "standard_error": 0.044, "cells": 6}, "mean_bond_length_angstrom": {"mean": 1.823, "standard_error": 0.007, "cells": 6}, "formation_energy_ev_per_atom": {"mean": -3.031, "standard_error": 0.012, "cells": 6}, "reuss_lower_bound_on_youngs_modulus_gpa": 65.09, "neighbours": {"Ga": {"O": {"number": 4.125, "median_distance_angstrom": 1.859}}, "Hf": {"O": {"number": 5.796, "median_distance_angstrom": 2.072}}, "Nb": {"O": {"number": 5.231, "median_distance_angstrom": 1.917}}, "O": {"Ga": {"number": 0.165, "median_distance_angstrom": 1.859}, "Hf": {"number": 0.712, "median_distance_angstrom": 2.072}, "Nb": {"number": 0.341, "median_distance_angstrom": 1.917}, "Si": {"number": 1.065, "median_distance_angstrom": 1.621}}, "Si": {"O": {"number": 4.009, "median_distance_angstrom": 1.621}}}, "spectrum": {"note": "Near and below the gap it includes the defect states that so fast a quench leaves.", "photon_energy_ev": [3.6, 4.1, 4.6, 5.1, 5.6, 6.1, 6.6, 7.1, 7.6], "epsilon_2": [0.0, 0.003, 0.011, 0.16, 0.477, 1.046, 1.26, 1.544, 1.892]}, "notes_on_the_results": {"remarks": ["HSE06's highest filled and lowest empty levels at Γ, which may be a defect's, lie 4.74, 3.76, 4.60, 4.72 eV apart in the cells. It puts the six levels on each side of the gap 1.15 eV further apart, on average, than r²SCAN does.", "Tauc's line is fitted to the cells' mean r²SCAN spectrum of independent electrons, raised by that much, where α is 30,000 to 200,000 cm⁻¹. α first reaches 10,000 cm⁻¹ at 4.95 eV and 100,000 cm⁻¹ at 5.80 eV.", "The cells' own indices are 1.758, 1.764, 1.712, 1.742, and those cells' mean density is 4.377 g/cm³."]}, "run_times": ["melt and quench on the learned potential PET-MAD-S 1.6 (with VASP's single points, to correct its pressure), 6 runs (97 to 103 atoms): 6,272 to 8,797 s each on 4 vCPUs (AMD EPYC).", "r²SCAN+rVV10 relaxation in VASP, 6 runs (97 to 103 atoms): 492 to 1,866 s each on 16 vCPUs (AMD EPYC).", "r²SCAN response to a field in VASP, 4 runs (97 to 103 atoms): 1,093 to 3,290 s each on 16 vCPUs (AMD EPYC, Intel Xeon).", "r²SCAN+rVV10 force constants in VASP, 4 runs (97 to 103 atoms): 1,293 to 1,728 s each on 16 vCPUs (AMD EPYC).", "r²SCAN+rVV10 elastic constants in VASP, 6 runs (97 to 103 atoms): 1,619 to 4,148 s each on 16 vCPUs (AMD EPYC).", "HSE06 levels in VASP, 4 runs (97 to 103 atoms): 174 to 272 s each on 16 vCPUs (AMD EPYC, Intel Xeon).", "r²SCAN optical spectrum in VASP, 4 runs (97 to 103 atoms): 524 to 969 s each on 16 vCPUs (AMD EPYC).", "r²SCAN response to a field in VASP (again, by damped steps, as the Born charges had missed their sum rule), 2 runs (97 to 99 atoms): 1,664 to 2,265 s each on 16 vCPUs (AMD EPYC, Intel Xeon)."]}